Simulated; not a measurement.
{"formula": "Na2Cu2S3", "space_group": "C2/m", "property": "Bader charges", "method": {"name": "r²SCAN, with Bader's analysis of the density", "program": "our DFT code", "known_error": "In our tests on over 100 crystals, our DFT code's and VASP's mean charges of an element differed by 0.01 e in the median, and by about 0.3 e at most, in perchlorates, where our DFT code's match a calculation with all the electrons."}, "notes": ["Sites are numbered by element in the order of the structure's list, and are given only where an element's atoms differ by 0.05 e or more.", "A Bader charge is not an oxidation state: in a salt it's usually smaller, and in an alloy it also counts how the atoms share the space.", "Our own script averages the atoms' charges, and gives any maximum of the density on a bond between two like atoms of a non-metal or metalloid to those atoms.", "Electrons between the atoms, as in an electride, count as an atom's unless the density has a maximum there."], "structure": {"cell": {"a": 14.978, "b": 3.823, "c": 10.699, "beta": 124.83}, "sites": [["Na", "4i", 0.123, 0, 0.4695], ["Na", "4i", 0.2334, 0, 0.837], ["Cu", "4i", 0.0869, 0, 0.1516], ["Cu", "4i", 0.4664, 0, 0.1921], ["S", "4i", 0.1065, 0, 0.9526], ["S", "4i", 0.3473, 0, 0.7048], ["S", "4i", 0.435, 0, 0.3806]], "relaxed_in": "r²SCAN", "starting_structure": "a calculated one from the Alexandria database"}, "values": {"mean_charges_e": {"Na": 0.86, "Cu": 0.54, "S": -0.93}, "charges_of_unlike_sites_e": {"S1": -1.01, "S2": -1.08, "S3": -0.72}, "mean_basin_volumes_Å3": {"Na": 9.0, "Cu": 13.1, "S": 27.2}}, "ground_state": {"method": "r²SCAN", "program": "our DFT code", "energy_above_hull_meV_per_atom": 23, "magnetic_order": "none"}, "run_times": {"this_property": ["Our DFT code, r²SCAN single point with Bader charges (14 atoms, 400 k-points): 14 s on 16 vCPUs (AMD EPYC)."]}}